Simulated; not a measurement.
{"formula": "NaTi3Bi5", "space_group": "P6/mmm", "property": "orbital make-up of the electronic states", "method": {"name": "r²SCAN+rVV10, with Löwdin's projections of the states", "program": "our DFT code", "known_error": "In our tests on 61 crystals, our DFT code and VASP agreed within 0.05 eV on a centre and 1 point on a share nine times in ten, but another choice of orbitals often changes a share by 10 to 60% of itself, and typically moves a centre by 0.1 eV, or by 0.3 for an early metal's d and 0.7 for a metal's p."}, "notes": ["Our DFT code projects the states on free atoms' orbitals, made orthogonal by Löwdin's method, and our own script averages over energy, so counts and shares are approximate.", "A shell's centre is the mean energy of the middle 80% of its filled states, over all its element's atoms, and its marks are the means around their 10% and 90% points. Its count includes its share of the bonds, so a formally empty shell has one too.", "Energies are from the Fermi level, and states are counted down to −17 eV. A shell may have gaps between its marks, so its centre is a mean and needn't be a level. Weight in a distant band can pull a mark far out, and the centre too.", "Densities of states are of both spins, and are converged to about 5%, except beside narrow peaks and in dips. Those at the Fermi level are averaged over about 0.1 eV, so beside a steep edge they take in its tail.", "The rest of the states lies in shells that aren't named, such as most elements' outer s, or in no orbital, as between the atoms. Most metals' empty p shells aren't projected on, so their neighbours' counts and shares take in part of that weight.", "These states are calculated without spin–orbit coupling, which would split Bi 6p."], "values": {"filled_shells": {"Ti 3d": {"electrons_per_atom": 3.0, "centre_eV": -1.27, "lower_mark_eV": -4.0, "upper_mark_eV": -0.3}, "Bi 6s": {"electrons_per_atom": 1.8, "centre_eV": -10.9, "lower_mark_eV": -12.0, "upper_mark_eV": -7.1}, "Bi 6p": {"electrons_per_atom": 3.5, "centre_eV": -2.59, "lower_mark_eV": -4.7, "upper_mark_eV": -0.8}}, "states_at_the_fermi_level_per_eV_per_atom": 0.46, "mean_states_per_eV_per_atom_in_ranges_from_the_fermi_level": {"−1.5 to 0 eV": 0.73, "−0.3 to 0 eV": 0.51, "0 to 0.3 eV": 0.46, "0 to 1.5 eV": 0.57}, "shares_at_the_fermi_level_percent": {"Ti 3d": 59, "Bi 6p": 33, "Bi 6s": 2, "the rest": 6}, "states_at_the_fermi_level_per_eV_per_atom_of_its_element": {"Ti 3d": 0.82, "Bi 6s": 0.016, "Bi 6p": 0.27}}, "structure": {"cell": {"a": 5.726, "c": 9.001}, "sites": [["Na", "1a", 0, 0, 0], ["Ti", "3g", 0.5, 0, 0.5], ["Bi", "1b", 0, 0, 0.5], ["Bi", "4h", "1/3", "2/3", 0.2253]], "relaxed_in": "r²SCAN+rVV10", "starting_structure": "a calculated one from the Open Quantum Materials Database"}, "ground_state": {"method": "r²SCAN+rVV10", "program": "our DFT code", "energy_above_hull_meV_per_atom": 42, "magnetic_order": "none"}, "notes_on_the_results": {"notes": ["Within 1.5 eV of the Fermi level the density of states, per eV and atom and averaged over about 0.1 eV, is highest (1.53) at −0.45 eV. It stays above half of that from −0.72 to −0.28 eV. Within 1.5 eV of the Fermi level it is lowest (0.38) at −1.20 eV.", "The remaining notes are on the crystal's structure and ground state.", "Spin–orbit coupling takes the ground state's density of states at the Fermi level from 0.46 to 0.57 per eV per atom."]}, "run_times": {"this_property": ["Our DFT code, r²SCAN+rVV10 single point with density of states (9 atoms, 196 k-points, 1,352-point k-mesh for the density of states): 17 s on 16 vCPUs (Intel Xeon)."]}}